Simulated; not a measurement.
{"formula": "La3PN", "space_group": "P2_1/m", "property": "Bader charges", "method": {"name": "r²SCAN+rVV10, with Bader's analysis of the density", "program": "our DFT code", "known_error": "In our tests on over 100 crystals, our DFT code's and VASP's mean charges of an element differed by 0.01 e in the median, and by about 0.3 e at most, in perchlorates, where our DFT code's match a calculation with all the electrons."}, "notes": ["Sites are numbered by element in the order of the structure's list, and are given only where an element's atoms differ by 0.05 e or more.", "A Bader charge is not an oxidation state: in a salt it's usually smaller, and in an alloy it also counts how the atoms share the space.", "Our own script averages the atoms' charges, and gives any maximum of the density on a bond between two like atoms of a non-metal or metalloid to those atoms.", "Electrons between the atoms, as in an electride, count as an atom's unless the density has a maximum there.", "The remaining notes are on the crystal's structure and ground state.", "r²SCAN+rVV10 can give a metal moments that are too large, or that the real one lacks, and can choose the wrong order."], "caution": "The crystal's structure or ground state is in some doubt; see the notes after the results.", "structure": {"cell": {"a": 6.847, "b": 4.106, "c": 10.824, "beta": 97.61}, "sites": [["La", "2e", 0.1593, 0.25, 0.1089], ["La", "2e", 0.2803, 0.25, 0.7673], ["La", "2e", 0.7622, 0.25, 0.558], ["P", "2e", 0.4693, 0.25, 0.3346], ["N", "2e", 0.0216, 0.25, 0.884]], "relaxed_in": "r²SCAN+rVV10", "starting_structure": "a calculated one from the Alexandria database"}, "values": {"mean_charges_e": {"La": 1.23, "P": -1.9, "N": -1.79}, "charges_of_unlike_sites_e": {"La1": 1.63, "La2": 0.91, "La3": 1.14}, "mean_basin_volumes_Å3": {"La": 32.5, "P": 33.7, "N": 19.7}}, "ground_state": {"method": "r²SCAN+rVV10", "program": "our DFT code", "energy_above_hull_meV_per_atom": 104, "magnetic_order": "ferromagnetic", "kind_of_order_is_decided_in_this_method": false}, "notes_on_the_results": {"notes": ["The remaining notes are on the crystal's structure and ground state.", "The magnetic order is undecided, since a rougher run with opposed spins, which are slight within the atomic spheres, ended near or below parallel spins and wasn't followed up."]}, "run_times": {"this_property": ["Our DFT code, r²SCAN+rVV10 single point with Bader charges (10 atoms, 288 k-points, spin-polarised): 1.9 min on 16 vCPUs (Intel Xeon)."]}}